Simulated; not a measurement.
{"formula": "FeVCl6", "space_group": "C2/c", "property": "band gap and magnetic moments under pressure", "method": {"name": "r²SCAN+U+rVV10 (U = 2.5 eV on Fe and 1 eV on V), from cells of slightly less and more volume with the shape and atoms relaxed, at 0 K", "program": "dft", "known_error": "In our tests of r²SCAN on nine mostly stiff crystals without moments, the gap's dE/d ln V was on average 1.0 eV from the measured one and its dE/dP 7 meV per GPa, though a soft crystal's error per GPa can be many times that, and those tests say nothing of a magnet's slopes."}, "notes": ["Its molecules, chains or layers are only weakly bound to one another, so the modulus, and any slope per GPa, is rough.", "The remaining notes are on the crystal's structure and ground state.", "The crystal's structure is within 0.1 Å of space group P-31c.", "In our tests on five chlorides and bromides, the gap in r²SCAN with a U was up to 1.5 eV too narrow.", "r²SCAN+U+rVV10 can choose the wrong magnetic order, or give one to a crystal that really has none.", "With a U, an order of the d orbitals can distort a crystal far more than it really does."], "caution": "Some of these results are doubtful; see the notes after them.", "structure": {"cell": {"a": 6.077, "b": 10.506, "c": 11.591, "beta": 90.44}, "sites": [["Fe", "4e", 0, 0.0012, 0.25], ["V", "4e", 0, 0.3351, 0.25], ["Cl", "8f", 0.1413, 0.1677, 0.3689], ["Cl", "8f", 0.1772, 0.4889, 0.3675], ["Cl", "8f", 0.1782, 0.1561, 0.8669]], "relaxed_in": "r²SCAN+U+rVV10 (U = 2.5 eV on Fe and 1 eV on V)", "starting_structure": "a calculated one, made by putting other elements into a structure from the Materials Project or the Crystallography Open Database and relaxing it with the learned potential PET-OMat"}, "values": {"gap_slope_with_pressure_meV_per_GPa": -55.3, "gap_slope_with_log_volume_eV": 0.96, "least_direct_gap_slope_with_log_volume_eV": 0.91, "log_moment_slope_with_log_volume": 0.07, "hydrostatic_bulk_modulus_GPa": 17.3}, "ground_state": {"method": "r²SCAN+U+rVV10", "program": "dft", "energy_above_hull_meV_per_atom": 0, "band_gap_eV": 1.34, "magnetic_order": "antiferromagnetic"}, "notes_on_the_results": {"notes": ["With 2% less and more volume (steps of 0.02 in ln V), and the shape and atoms relaxed, in the same magnetic order, the pressure changes by +0.38 and −0.31 GPa, which is a bulk modulus of 17.3 GPa. Each 1% of volume changes a by 0.23%, b by 0.17% and c by 0.60%, and the angles too.", "The r²SCAN+U+rVV10 gap changes by −20 meV when squeezed and by +19 meV when stretched, so dE/d ln V is 0.96 eV and dE/dP is −55.3 meV per GPa.", "The least direct gap changes by −19 meV when squeezed and by +17 meV when stretched, so its dE/d ln V is 0.91 eV and its dE/dP is −52.7 meV per GPa.", "The integral of the spin density's size, which is 0.88 μB per atom, changes by −0.15% when squeezed and by +0.13% when stretched, so d ln m/d ln V is 0.07.", "A slope of under 1 eV in the volume is within the method's error, so even its sign is unsure.", "The remaining notes are on the crystal's structure and ground state.", "The crystal's relaxation began in space group P-31c with 16 atoms in the primitive cell, and didn't keep that symmetry."]}, "run_times": {"this_property": ["r²SCAN+U+rVV10 relaxation in a fixed cell, 9 runs (16 atoms, 108 k-points, spin-polarised): from 61 s (2 steps) to 9.2 min (7 steps) on 16 vCPUs (Intel Xeon), summing to 29 min.", "r²SCAN+U+rVV10 single point with band energies, 3 runs (16 atoms, 108 k-points, spin-polarised): from 61 s (bands at 40 k-points) to 79 s (bands at 41 k-points) on 16 vCPUs (Intel Xeon), summing to 3.6 min.", "Together these used 8.6 vCPU-hours."]}}